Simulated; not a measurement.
{"formula": "Zn3WN4", "space_group": "I-42m", "property": "spin–orbit splittings at the band edges", "method": {"name": "r²SCAN with spin–orbit coupling", "program": "dft", "known_error": "In our tests on 11 semiconductors with no atom heavier than tellurium, r²SCAN's split-off energies were typically 5% under the measured ones (in Carrier and Wei, arXiv:cond-mat/0403409), while its gaps are usually too narrow, and its spin splittings have had only one test against measurement (Sakano et al., arXiv:1205.3005)."}, "notes": ["The bands, and so the gap, were made self-consistent with spin–orbit coupling, with no atom moved.", "Coordinates of k are in the reciprocal axes of the conventional cell.", "The remaining notes are on the crystal's structure and ground state.", "The gap in r²SCAN is typically 20 to 30% too narrow, by our tests."], "caution": "The crystal's structure or ground state is in some doubt; see the notes after the results.", "structure": {"cell": {"a": 4.615, "c": 9.114}, "sites": [["Zn", "2a", 0, 0, 0], ["Zn", "4d", 0, 0.5, 0.25], ["W", "2b", 0, 0, 0.5], ["N", "8i", 0.2341, 0.2341, 0.3813]], "relaxed_in": "r²SCAN", "starting_structure": "a calculated one from the Alexandria database"}, "values": {"r²SCAN_gap_without_the_coupling_eV": 2.48, "r²SCAN_gap_with_the_coupling_eV": 2.46, "valence_top_at": "near k = (0.42, 0, 0)", "conduction_bottom_at": "near k = (0.01, 0.01, 0.98)", "valence_spin_splitting_meV": 49, "conduction_spin_splitting_meV": 12, "conduction_spin_splitting_coefficient_α_eV_Å": 0.31}, "measured": ["Measured on Zn3WN4 (Pmn21): band gap 4.0 eV (powder, diffuse reflectance)."], "ground_state": {"method": "r²SCAN", "program": "dft", "energy_above_hull_meV_per_atom": 11, "magnetic_order": "none"}, "notes_on_the_results": {"notes": ["Without the coupling, neither edge is a threefold level that lies clear of the other bands, so no split-off energy is given.", "Spins at the valence edge: the band's two branches lie 49 meV apart. The edge is a valley away from the k-points at which time reversal makes them meet, so it has no linear coefficient. Of such points the band comes nearest to the edge at the zone-boundary point k = (0.5, 0.5, 0), 33 meV lower, near which its branches part by 2αk, with α of 0.10 eV Å along [1 1 0] and next to nothing across it.", "Spins at the conduction edge: the band's two branches lie 12 meV apart. The edge lies 0.025 Å⁻¹ from the zone-boundary point k = (0, 0, 1), where time reversal makes them meet, and 2.8 meV lower than the band there. Near that point they part by 2αk, with a linear coefficient α of 0.31 eV Å across [0 0 1] and next to nothing along it. The spins turn the opposite way to k as k goes round the point, in Dresselhaus's pattern. Their component along any one axis makes up at most 50% of their squared length, with each direction of k weighted by its splitting squared. By the same measure, Rashba's pattern makes up 0%.", "The remaining notes are on the crystal's structure and ground state.", "The crystal lies 11 meV per atom above another structure of this formula, one from the Materials Project in space group Pmn2_1."]}, "run_times": {"this_property": ["r²SCAN+SOC single point with band energies (8 atoms, 5×5×5 k-mesh, with a search for the band edges over many further k-points): 10 s on 16 vCPUs (AMD EPYC)."]}}